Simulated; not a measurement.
{"step": "Rh(CH2CHCH)* → Rh* + CH2CHCH*", "face": "Rh(111)", "about": "Part of a network of reactions for the thermal atomic layer deposition of Rh on itself. The slab was cut from the crystal at rev-vdW-DF2's lattice (a = 3.811 Å), and is 6.6 Å thick, with its lowest 50% of atoms held. In rev-vdW-DF2's tests of this slab with Cl, CO and an adatom, a finer k-mesh than the energies' moved an energy of adsorption by up to 0.01 eV (0.6%), a wider cell (where the site was the same) by 0.04 eV (2.1%), and more held layers by 0.06 eV (3.0%), where the percentages are of those energies' mean size. The clean slab has no moment in rev-vdW-DF2, but r²SCAN+rVV10 has a magnetic state that is 3 meV an atom lower, which isn't used.", "method": "Plane-wave PAW DFT in our DFT code. rev-vdW-DF2 made the structures and vibrations, from starts that learned potentials proposed, and r²SCAN+rVV10, optB88-vdW and RPBE are single points on those structures. optB88-vdW is close kin to rev-vdW-DF2, so their agreement shows little, and RPBE has no dispersion, so it binds large fragments too weakly. A star marks what is adsorbed. Each fragment is alone in its cell on a clean face, where a film that grows is crowded and rough. Energies are electronic, with no zero-point energy unless they say so. The slab is Rh64, with its lowest 32 atoms held, in a cell of 1.01 nm² by 22.5 Å, with a dipole correction. Its k-mesh is 2×2 shifted for structures and 3×3 shifted for energies, which are extrapolated from a Gaussian smearing of 0.2 eV. Each energy had a search for lower electronic states. rev-vdW-DF2's also tested for a magnet, and the other methods have spin only where it found one. Wavenumbers are with the slab held still, so by the reduced mass the stretch of a bond to one of its atoms is too low, by up to about half where that atom is much the lighter. Reactants and products are each at their lowest found, and apart, from runs that aren't among those timed here. Atoms count as bonded within 1.22 times the sum of their covalent radii plus 0.1 Å, and hollows of different stacking aren't told apart.", "search": "The learned potential PET-MAD began 32 scans, and refined the lowest, which it also tried at 24 other places. Another learned potential climbed from 32 copies of the lowest tops. DFT tried 4 of the lowest paths, and a lower one may exist. Moves between sites and conformers are taken to be faster than the step. One calculator jumped between all these structures, which is the likely cause of any warning on its trajectory's energy.", "known_errors": ["Against 15 barriers of small molecules on Ru, Rh, Ir and NiAl, derived from measurements (three are those of functionals that match molecular beams, one of them RPBE), the mean absolute error was 0.41 eV (46% of the mean size) in rev-vdW-DF2, 0.50 (55%) in r²SCAN+rVV10, 0.35 (39%) in optB88-vdW and 0.16 (18%) in RPBE. On average rev-vdW-DF2 put the 7 from the gas 0.56 eV (77%) too low, the 5 splittings on the surface 0.29 eV (31%) too low and the 3 recombinations 0.28 eV (22%) too high. In rev-vdW-DF2, 29 differences between them of over 0.2 eV (0.87 on average) were 58% off, and 86% had the right sign. So rev-vdW-DF2 missed our pass mark (0.2 eV and 25%, with differences under 50% off and 85% right in sign). RPBE met it. Trends between faces are barely tested. No measured case had a halogen, a precursor or a large ligand, or was on Mo or a silicide.", "In all 26 whole reactions that were checked against tabulated enthalpies (of metal halides, carbonyls and RuO₄), all four methods put the way from the gaseous precursor to the film too far uphill, by a mean 1.6 to 1.9 eV a molecule (47% to 57% of the mean size). Their spread doesn't show this error, and how it's shared among the steps is unknown.", "A random 162 steps were searched again on PET-MAD alone, about three times as hard and from another seed. In rev-vdW-DF2 its top was over 0.1 eV lower (about 14% of a typical barrier) in 24, and that much higher in 11. Only 10 of the lower ones were converged saddles that lead to the products, and those were at most 0.5 eV lower.", "As a test of the program alone, VASP made r²SCAN+rVV10 single points on the same structures for 1099 steps of smaller fragments without spin. Its barriers differed from our DFT code's by a mean 0.004 eV (0.6% of their mean size), and by at most 0.03."], "outcome": "The top is a saddle that was converged on DFT's forces, with a negative curvature along its mode. DFT relaxations from its two sides gave the structures before and after it. Those could stop at 0.05 eV/Å, so either may be a shelf and no true minimum.", "top_above_the_reactants_eV": {"rev-vdW-DF2": 0.57, "r²SCAN+rVV10": 0.61, "optB88-vdW": 0.58, "RPBE": 0.63, "range": "0.06 eV, 10% of their mean size (0.04 eV without RPBE)"}, "reaction_energy_eV": {"rev-vdW-DF2": 0.42, "r²SCAN+rVV10": 0.47, "optB88-vdW": 0.44, "RPBE": 0.43, "range": "0.05 eV, 11% of their mean size (0.05 eV without RPBE)", "signs": "agree"}, "rates": {"about": "By transition-state theory, at kT/h over the highest in free energy of the top and the two sides, with no tunnelling, diffusion or count of equivalent paths. Where two fragments meet, a constant is per site, and is to be multiplied by both coverages. The adsorbate's atoms vibrate harmonically on a rigid slab, with imaginary modes and those under 50 cm⁻¹ raised to that, which understates the entropy of what is loosely bound.", "°C": [200, 300, 400], "forward": {"rev-vdW-DF2_zero_point_change_to_the_top_eV": -0.04, "rev-vdW-DF2_prefactor_over_the_top_at_300_°C_per_s": "6.1e+12", "log10_rate_constant_per_s": {"rev-vdW-DF2": [7.2, 8.2, 8.9], "r²SCAN+rVV10": [6.7, 7.8, 8.6], "optB88-vdW": [7.0, 8.1, 8.8], "RPBE": [6.5, 7.6, 8.4], "range": [0.7, 0.6, 0.5], "range_without_RPBE": [0.5, 0.4, 0.3]}}, "backward": {"rev-vdW-DF2_zero_point_change_to_the_top_eV": -0.02, "rev-vdW-DF2_prefactor_over_the_top_at_300_°C_per_s": "4.3e+12", "log10_rate_constant_per_s": {"rev-vdW-DF2": [11.3, 11.6, 11.7], "r²SCAN+rVV10": [11.3, 11.6, 11.8], "optB88-vdW": [11.3, 11.6, 11.8], "RPBE": [10.7, 11.1, 11.3], "range": [0.6, 0.5, 0.5], "range_without_RPBE": [0.0, 0.0, 0.1]}}}, "in_rev-vdW-DF2": {"apart": {"Rh(CH2CHCH)*": "Rh to 3 Rh; C to 1 Rh (×3)", "Rh*": "Rh to 3 Rh", "CH2CHCH*": "C to 2 Rh; C to 1 Rh (×2)"}, "along_the_path": {"before": {"eV_against_the_top_on_the_structures_mesh": -0.34, "parting_Rh1–C2_Å": 2.01, "bonded": "Rh to 3 Rh; C to 1 Rh (×3)"}, "top": {"eV_against_the_top_on_the_structures_mesh": 0.0, "parting_Rh1–C2_Å": 2.67, "bonded": "Rh to 3 Rh; C to 2 Rh; C to 1 Rh (×2)"}, "after": {"eV_against_the_top_on_the_structures_mesh": -0.08, "parting_Rh1–C2_Å": 3.35, "bonded": "Rh to 3 Rh; C to 3 Rh; C to 1 Rh (×2)"}}, "at_the_top": {"bonds_to_the_slab_Å": {"Rh1–Rh(s)": [2.48, 2.51, 2.52], "C2–Rh(s)": [2.0, 2.31], "C4–Rh(s)": [2.2], "C6–Rh(s)": [2.1]}, "own_bonds_Å": {"C2–H3": 1.1, "C2–C4": 1.43, "C4–H5": 1.1, "C4–C6": 1.47, "C6–H7": 1.1, "C6–H8": 1.11}, "bader_charge_e": -0.25, "bader_charges_e": {"Rh1": 0.05, "C2": -0.26, "H3": 0.05, "C4": -0.07, "H5": 0.05, "C6": -0.11, "H7": 0.02, "H8": 0.02}, "work_function_eV": {"clean": 5.43, "with_it": 4.61}, "d_band_centre_of_the_bonded_atoms_when_clean_eV": -1.77, "largest_move_of_a_slab_atom_Å": 0.16, "wavenumbers_cm-1": "143i 81 111 129 144 188 354 419 473 539 617 730 823 925 957 1015 1123 1181 1335 1378 2876 2919 2973 3005", "structure_Å": "Rh1 0.00 0.00 1.98; C2 -2.43 -1.08 1.73; H3 -2.38 -2.06 2.24; C4 -3.41 -0.14 2.16; H5 -4.19 -0.49 2.86; C6 -3.15 1.31 2.10; H7 -3.96 1.93 2.52; H8 -2.16 1.62 2.49; Rh(s) -1.39 -0.79 0.04; Rh(s) 1.33 -0.78 0.03; Rh(s) -0.05 1.61 0.05; Rh(s) -4.09 -0.74 0.16; Rh(s) -2.79 1.64 0.06"}}, "run_times": ["a search for a fragment's poses with the learned potential PET-MAD (72 atoms): 427 s on 16 vCPUs (AMD EPYC).", "a search for a step's saddles with the learned potential PET-MAD (72 atoms): 451 s on 16 vCPUs (AMD EPYC).", "rev-vdW-DF2 search for a saddle and its ends in our DFT code, with the learned potential PET-MAD choosing the steps, 2 runs (72 atoms): 380 to 766 s each on 16 vCPUs (AMD EPYC).", "rev-vdW-DF2 relaxation of a slab in our DFT code (64 atoms): 27 s on 16 vCPUs (AMD EPYC).", "rev-vdW-DF2 single point on a slab in our DFT code, with a search for lower electronic states, 3 runs (64 to 72 atoms): 21 to 341 s each on 16 vCPUs (AMD EPYC).", "r²SCAN+rVV10 single point on a slab in our DFT code, with a search for lower electronic states, 2 runs (64 to 72 atoms): 103 to 162 s each on 16 vCPUs (AMD EPYC).", "optB88-vdW single point on a slab in our DFT code, with a search for lower electronic states, 2 runs (64 to 72 atoms): 43 to 61 s each on 16 vCPUs (AMD EPYC).", "RPBE single point on a slab in our DFT code, with a search for lower electronic states, 2 runs (64 to 72 atoms): 26 to 62 s each on 16 vCPUs (AMD EPYC).", "searches for saddles and their ends with a learned potential, and not DFT (72 atoms): 19 s on one shared H100.", "rev-vdW-DF2 force constants of an adsorbate by finite differences in our DFT code, 2 runs (72 atoms): 354 to 457 s each on 16 vCPUs (AMD EPYC)."]}